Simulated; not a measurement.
{"formula": "ScNiIn2", "space_group": "I4/mmm", "property": "Bader charges", "method": {"name": "r²SCAN, with Bader's analysis of the density", "program": "our DFT code", "known_error": "In our tests on over 100 crystals, our DFT code's and VASP's mean charges of an element differed by 0.01 e in the median, and by about 0.3 e at most, in perchlorates, where our DFT code's match a calculation with all the electrons."}, "notes": ["Sites are numbered by element in the order of the structure's list, and are given only where an element's atoms differ by 0.05 e or more.", "A Bader charge is not an oxidation state: in a salt it's usually smaller, and in an alloy it also counts how the atoms share the space.", "Our own script averages the atoms' charges, and gives any maximum of the density on a bond between two like atoms of a non-metal or metalloid to those atoms.", "Electrons between the atoms, as in an electride, count as an atom's unless the density has a maximum there."], "caution": "The crystal's structure or ground state is in some doubt; see the notes after the results.", "values": {"mean_charges_e": {"Sc": 1.47, "Ni": -0.82, "In": -0.32}, "charges_of_unlike_sites_e": {"In1": -0.44, "In2": -0.21}, "mean_basin_volumes_Å3": {"Sc": 11.8, "Ni": 16.7, "In": 23.6}}, "structure": {"cell": {"a": 4.401, "c": 15.624}, "sites": [["Sc", "4e", 0, 0, 0.1435], ["Ni", "4d", 0, 0.5, 0.25], ["In", "4c", 0, 0.5, 0], ["In", "4e", 0, 0, 0.3439]], "relaxed_in": "r²SCAN", "starting_structure": "a calculated one from the Alexandria database"}, "ground_state": {"method": "r²SCAN", "program": "our DFT code", "energy_above_hull_meV_per_atom": 46, "magnetic_order": "none"}, "notes_on_the_results": {"notes": ["The remaining notes are on the crystal's structure and ground state.", "Another structure of this formula, one built by analogy with a form of YNiIn₂, in space group Cmcm, lies 32 meV per atom below the crystal."]}, "run_times": {"this_property": ["Our DFT code, r²SCAN single point with Bader charges (8 atoms, 576 k-points): 17 s on 4 vCPUs (AMD EPYC)."]}}